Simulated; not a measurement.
{"series": "As on O's site in different crystals, at a charge of +3, as a scatterer of heat", "what_changes": "the host, in order of its own conductivity", "about": "These values are gathered from the members' own records, and the series may have further members that aren't given here. A pair of members is compared in the methods that have both. The methods disagree on it if two put it in opposite orders, each by more than any stated margin, and it's otherwise too close to tell if one is within that margin. Signs are counted likewise. A percentage is null where the mean size is within the margin. Agreement between methods doesn't show that they're right.", "quantities": [{"quantity": "the thermal resistivity that 1e20 defects per cm³ add at 300 K, in m K/kW", "methods_and_checks": ["Each value is from VASP's force constants in that method, our T-matrix for one defect, and phono3py's Boltzmann equation, with our own sum over the three lowest branches. HSE06 and PBEsol take part of their force constants from r²SCAN, so the three aren't independent. Scattering by free carriers is left out, and for dopants that give them the measured added resistivity is typically four times r²SCAN's. For other impurities r²SCAN's is typically off by a factor of 1.6, either way. Both missed our pass mark of 1.5. Defects nearly always lower the conductivity, so the tally of signs says little here."], "members": [{"member": "In2O3", "note": "In r²SCAN the guest has moved 1.7 Å off the site of the O that it replaces, so it isn't a plain substitution, and is more like an interstitial beside a vacancy.", "r²SCAN": 61.1, "HSE06": 59.4, "PBEsol": 68.8}, {"member": "SnO2", "note": "In r²SCAN the guest has moved 1.3 Å off the site of the O that it replaces, so it isn't a plain substitution, and is more like an interstitial beside a vacancy.", "r²SCAN": 25.3, "HSE06": 24.3, "PBEsol": 30.3}], "agreement": {"all methods": {"on_each_member's_sign": {"agree": 2, "disagree": 0}, "on_each_pair's_order": {"agree": 1, "disagree": 0}}, "HSE06 against r²SCAN": {"on_each_member's_sign": {"agree": 2, "disagree": 0}, "on_each_pair's_order": {"agree": 1, "disagree": 0}, "mean_difference": -1.35, "mean_absolute_difference_as_percent_of_the_mean_size": 3.1, "mean_absolute_difference_in_changes_between_members_as_percent_of_their_mean_size": 2.0}, "PBEsol against r²SCAN": {"on_each_member's_sign": {"agree": 2, "disagree": 0}, "on_each_pair's_order": {"agree": 1, "disagree": 0}, "mean_difference": 6.35, "mean_absolute_difference_as_percent_of_the_mean_size": 14.7, "mean_absolute_difference_in_changes_between_members_as_percent_of_their_mean_size": 7.5}}}, {"quantity": "the fall in the conductivity, as a mean over directions, at 300 K with 1e20 defects per cm³, in per cent", "methods_and_checks": ["Each value is from VASP's force constants in that method, our T-matrix for one defect, and phono3py's Boltzmann equation, with our own sum over the three lowest branches. HSE06 and PBEsol take part of their force constants from r²SCAN, so the three aren't independent. Scattering by free carriers is left out, and for dopants that give them the measured added resistivity is typically four times r²SCAN's. For other impurities r²SCAN's is typically off by a factor of 1.6, either way. Both missed our pass mark of 1.5. Defects nearly always lower the conductivity, so the tally of signs says little here."], "members": [{"member": "In2O3", "note": "In r²SCAN the guest has moved 1.7 Å off the site of the O that it replaces, so it isn't a plain substitution, and is more like an interstitial beside a vacancy.", "r²SCAN": 44.0, "HSE06": 42.2, "PBEsol": 45.6}, {"member": "SnO2", "note": "In r²SCAN the guest has moved 1.3 Å off the site of the O that it replaces, so it isn't a plain substitution, and is more like an interstitial beside a vacancy.", "r²SCAN": 54.6, "HSE06": 53.8, "PBEsol": 53.9}], "agreement": {"margin": 1.0, "all methods": {"on_each_member's_sign": {"agree": 2, "disagree": 0}, "on_each_pair's_order": {"agree": 1, "disagree": 0}}, "HSE06 against r²SCAN": {"on_each_member's_sign": {"agree": 2, "disagree": 0}, "on_each_pair's_order": {"agree": 1, "disagree": 0}, "mean_difference": -1.3, "mean_absolute_difference_as_percent_of_the_mean_size": 2.6, "mean_absolute_difference_in_changes_between_members_as_percent_of_their_mean_size": 9.4}, "PBEsol against r²SCAN": {"on_each_member's_sign": {"agree": 2, "disagree": 0}, "on_each_pair's_order": {"agree": 1, "disagree": 0}, "mean_difference": 0.45, "mean_absolute_difference_as_percent_of_the_mean_size": 2.3, "mean_absolute_difference_in_changes_between_members_as_percent_of_their_mean_size": 21.7}}}, {"quantity": "the guest's mean stiffness against being moved alone, as a change in per cent from that of the atom that it replaces", "methods_and_checks": ["Each value is from VASP's force constants in that method, our T-matrix for one defect, and phono3py's Boltzmann equation, with our own sum over the three lowest branches. HSE06 and PBEsol take part of their force constants from r²SCAN, so the three aren't independent. Scattering by free carriers is left out, and for dopants that give them the measured added resistivity is typically four times r²SCAN's. For other impurities r²SCAN's is typically off by a factor of 1.6, either way. Both missed our pass mark of 1.5."], "members": [{"member": "In2O3", "note": "In r²SCAN the guest has moved 1.7 Å off the site of the O that it replaces, so it isn't a plain substitution, and is more like an interstitial beside a vacancy.", "r²SCAN": 59.0, "HSE06": 68.0, "PBEsol": 54.0}, {"member": "SnO2", "note": "In r²SCAN the guest has moved 1.3 Å off the site of the O that it replaces, so it isn't a plain substitution, and is more like an interstitial beside a vacancy.", "r²SCAN": 32.0, "HSE06": 39.0, "PBEsol": 31.0}], "agreement": {"margin": 2.0, "all methods": {"on_each_member's_sign": {"agree": 2, "disagree": 0}, "on_each_pair's_order": {"agree": 1, "disagree": 0}}, "HSE06 against r²SCAN": {"on_each_member's_sign": {"agree": 2, "disagree": 0}, "on_each_pair's_order": {"agree": 1, "disagree": 0}, "mean_difference": 8.0, "mean_absolute_difference_as_percent_of_the_mean_size": 17.6, "mean_absolute_difference_in_changes_between_members_as_percent_of_their_mean_size": 7.4}, "PBEsol against r²SCAN": {"on_each_member's_sign": {"agree": 2, "disagree": 0}, "on_each_pair's_order": {"agree": 1, "disagree": 0}, "mean_difference": -3.0, "mean_absolute_difference_as_percent_of_the_mean_size": 6.6, "mean_absolute_difference_in_changes_between_members_as_percent_of_their_mean_size": 14.8}}}]}